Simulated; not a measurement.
{"formula": "Zr4AlGe", "space_group": "P4/mcc", "property": "optical response and colour of a metal", "method": {"name": "r²SCAN", "program": "dft", "known_error": "In our tests on 21 metals, its reflectance near 633 nm missed the measured one by 4 percentage points in the median, but by 19 to 28 in copper, TiN and AuAl₂, and in an earlier test by 38 in VN."}, "notes": ["The spectrum is that of independent particles, without local fields or spin–orbit coupling. The free electrons' damping isn't calculated, but taken as 0.1 eV. The transitions between bands are smeared by 0.1 eV, and their lifetimes, which would smooth peaks and dips, are left out.", "A reflectance is a flat surface's at normal incidence, and the colour is that of its mirror reflection in daylight. They and ε are means over polarisations. The film is free-standing and has that mean ε, and the sunlight is AM1.5G. The sphere is far smaller than the wavelength, and a value for a range is a mean over photon energy.", "The lowest plasmon is taken as the first energy at which ε₁ rises through zero with an ε₂ under 2, or under 5 if that zero is sharp. The strongest peak of energy loss can lie far higher. Over 8 eV ε₁ often grazes zero, so the plasmon can be many eV wide, and another zero could have counted. Its energy hasn't been tested against measurement."], "structure": {"cell": {"a": 6.727, "c": 5.439}, "sites": [["Zr", "8m", 0.1565, 0.3492, 0], ["Al", "2a", 0, 0, 0.25], ["Ge", "2c", 0.5, 0.5, 0.25]], "relaxed_in": "r²SCAN", "starting_structure": "a calculated one from the Alexandria database"}, "values": {"unscreened_plasma_energy_of_free_electrons_eV": 3.5, "least_unscreened_plasma_energy_over_polarisations_eV": 3.1, "polarisation_of_plasmon_and_onset": "along c", "lowest_plasmon_eV": 16.88, "interband_onset_eV": null, "reflectance_percent": {"450 nm": 49, "550 nm": 53, "633 nm": 50, "650 nm": 50}, "permittivity_at_633_nm": {"ε1": 2.9, "ε2": 18}, "interband_ε2": {"0.5 eV": 56, "0.75 eV": 38, "1 eV": 32, "1.25 eV": 24, "1.5 eV": 19, "2 eV": 18, "3 eV": 11, "5 eV": 8.9}, "colour_CIELAB": {"L*": 77, "a*": -2, "b*": 3, "C*": 4}, "sunlight_absorbed_by_an_opaque_piece_percent": 44, "daylight_through_a_10_nm_film_percent": 25, "width_of_hyperbolic_range_eV": 0.0, "absorption_of_a_small_sphere_in_water_um2_per_um3": {"400 to 700 nm": 17, "700 to 1350 nm": 5.9}, "mean_interband_ε2_from_800_to_2500_nm": 32}, "ground_state": {"method": "r²SCAN", "program": "dft", "energy_above_hull_meV_per_atom": 21, "magnetic_order": "none"}, "notes_on_the_results": {"notes": ["The free electrons' plasma energy is 3.50 eV (3.1 across c and 4.2 along c). The plasmon is given for light polarised along c, where the crystal conducts best. That polarisation's ε₁ first rises through zero at 2.92 eV, but with an ε₂ of 9.0 that is too damped to count as a plasmon. The lowest zero that is sharp, or has little loss, is the plasmon at 16.88 eV.", "Up to 8 eV, the mean ε₂ of the transitions between bands has a local peak of 11 at 5.6 eV. For light polarised along c, the ε₂ of the transitions between bands is already over 1 at 0.3 eV, the lowest energy that is looked at, so no onset is given. A clear window, in which it stays under 1 just above the plasmon, is looked for only where the plasmon lies under 5 eV.", "At 633 nm, by axis, ε is 5.3 + 19i across c and −1.7 + 16i along c. Depending on the polarisation, it reflects 49% across c and 52% along c, a contrast of 3 points.", "The absorption of a small sphere of it in water has no strong, clear peak between 0.5 and 5 eV, but rises to 47 μm² per μm³ by 5 eV. The sphere's plasmon needs ε₁ near −3.5 and a small ε₂.", "From 0.82 eV to 2.42 eV, ε₁ is negative for one polarisation and positive for another, and that is the widest of several such stretches. But to count as hyperbolic it has to be larger in size than ε₂ in both, and no such range is 0.05 eV wide. Within that stretch it comes nearest at 1.72 eV, where ε is 5.7 + 20i across c and −5.3 + 13i along c."]}, "run_times": {"this_property": ["r²SCAN single point with independent-particle optics (12 atoms, 250 k-points, 177 bands, k·p interpolation between the k-points): 1.9 min on 4 vCPUs (AMD EPYC)."]}}